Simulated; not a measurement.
{"formula": "La8SnSb5", "space_group": "I-4", "property": "orbital make-up of the electronic states", "method": {"name": "r²SCAN+rVV10, with Löwdin's projections of the states", "program": "our DFT code", "known_error": "In our tests on 61 crystals, our DFT code and VASP agreed within 0.05 eV on a centre and 1 point on a share nine times in ten, but another choice of orbitals often changes a share by 10 to 60% of itself, and typically moves a centre by 0.1 eV, or by 0.3 for an early metal's d and 0.7 for a metal's p."}, "notes": ["Our DFT code projects the states on free atoms' orbitals, made orthogonal by Löwdin's method, and our own script averages over energy, so counts and shares are approximate.", "A shell's centre is the mean energy of the middle 80% of its filled states, over all its element's atoms, and its marks are the means around their 10% and 90% points. Its count includes its share of the bonds, so a formally empty shell has one too.", "Energies are from the Fermi level, and states are counted down to −12 eV, or −17 for La 5d, Sn 5s, Sn 5p, Sb 5s and Sb 5p. A shell may have gaps between its marks, so its centre is a mean and needn't be a level. Weight in a distant band can pull a mark far out, and the centre too.", "Densities of states are of both spins, and are converged to about 5%, except beside narrow peaks and in dips. Those at the Fermi level are averaged over about 0.1 eV, so beside a steep edge they take in its tail.", "The rest of the states lies in shells that aren't named, such as most elements' outer s, or in no orbital, as between the atoms. Most metals' empty p shells aren't projected on, so their neighbours' counts and shares take in part of that weight.", "The d shell of La is wide enough to take in part of the neighbours' states, so its weight in the filled states and at the Fermi level can be too high.", "The f shell of La is empty in the free atom, so its count is mixed in from other states, and its weight in the filled states and at the Fermi level depends much on the projection.", "These states are calculated without spin–orbit coupling, which would split Sb 5p and Sn 5p."], "values": {"filled_shells": {"La 5d": {"electrons_per_atom": 2.2, "centre_eV": -2.03, "lower_mark_eV": null, "upper_mark_eV": -0.1}, "La 4f": {"electrons_per_atom": 0.1, "centre_eV": -1.67, "lower_mark_eV": -4.1, "upper_mark_eV": -0.1}, "Sn 5s": {"electrons_per_atom": 1.3, "centre_eV": -7.03, "lower_mark_eV": -7.1, "upper_mark_eV": -6.4}, "Sn 5p": {"electrons_per_atom": 2.9, "centre_eV": -1.55, "lower_mark_eV": -2.9, "upper_mark_eV": -1.1}, "Sb 5s": {"electrons_per_atom": 1.5, "centre_eV": -9.29, "lower_mark_eV": -9.6, "upper_mark_eV": -8.9}, "Sb 5p": {"electrons_per_atom": 3.6, "centre_eV": -2.58, "lower_mark_eV": -3.6, "upper_mark_eV": -1.7}}, "states_at_the_fermi_level_per_eV_per_atom": 1.09, "mean_states_per_eV_per_atom_in_ranges_from_the_fermi_level": {"−1.5 to 0 eV": 0.47, "−0.3 to 0 eV": 1.12, "0 to 0.3 eV": 1.05, "0 to 1.5 eV": 1.23}, "shares_at_the_fermi_level_percent": {"La 5d": 80, "La 4f": 7, "Sb 5p": 5, "Sn 5p": 2, "the rest": 6}, "states_at_the_fermi_level_per_eV_per_atom_of_its_element": {"La 5d": 1.51, "La 4f": 0.14, "Sn 5s": 0.01, "Sn 5p": 0.26, "Sb 5s": 0.009, "Sb 5p": 0.15}}, "structure": {"cell": {"a": 9.691, "c": 9.697}, "sites": [["La", "8g", 0.0691, 0.3213, 0.9454], ["La", "8g", 0.0712, 0.1791, 0.3038], ["Sn", "2a", 0, 0, 0], ["Sb", "2c", 0, 0.5, 0.25], ["Sb", "8g", 0.1251, 0.2489, 0.6251]], "relaxed_in": "r²SCAN+rVV10", "starting_structure": "a calculated one from the Alexandria database"}, "ground_state": {"method": "r²SCAN+rVV10", "program": "our DFT code", "energy_above_hull_meV_per_atom": 1, "magnetic_order": "none"}, "notes_on_the_results": {"notes": ["Part of La 5d lies far down, among the s bands, which pull its lower mark down to −6.3 eV, so that isn't given as a value.", "Within 1.5 eV of the Fermi level the density of states, per eV and atom and averaged over about 0.1 eV, is highest (3.36) at the upper end of that range. Unaveraged, it is under 0.002, as in a gap or a very light band, from about −0.78 to −0.53 eV."]}, "run_times": {"this_property": ["Our DFT code, r²SCAN+rVV10 single point with density of states (14 atoms, 5×5×5 k-mesh, 10×10×10 k-mesh for the density of states): 2.2 min on 16 vCPUs (AMD EPYC)."]}}